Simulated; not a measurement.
{"formula": "Al2Se3", "space_group": "Cc", "property": "point defect", "of": {"defect": "Se vacancy", "site": ["Se", "4a", 0.3628, 0.4112, 0.1152]}, "method": {"name": "DD-RSH-CAM supercell at one k-point, with the atoms held where r²SCAN left them after a search in PBEsol, and corrected for its size", "program": "VASP 6.6.1, with our DFT code for the band gap and the permittivities, and pydefect 0.10.1 for the correction", "known_error": "Seven anion vacancies' levels were 0.2 eV from measured ones on average."}, "notes": ["Charges from +2 to 0 were calculated, in a supercell of 50 atoms whose images lie 10.2 Å apart. There, at one mean-value k-point, away from Γ, VASP relaxed nine defect structures with PBEsol, and then, with r²SCAN, the best at each charge that the defect held. A relaxation stops, often at its first step in the second functional, once it is predicted to gain under 4 meV more in the first or 8 meV in the second, and that gain is counted. One that runs out of steps may have up to 50 meV left. The size correction (after Kumagai and Oba) uses a static permittivity of 7.2 to 10.3 by axis. Of three sites it is on the one that is lowest at a charge of +2, by 0.18 and 1.03 eV in PBEsol. Its other charges were started only there, and on another site its levels may differ.", "Only the nearest neighbours are listed, so longer bonds may be left out.", "The remaining notes are on the crystal's structure and ground state.", "The gap in r²SCAN is typically 20 to 30% too narrow, by our tests."], "caution": "Some of these results are doubtful; see the notes after them.", "values": {"host_band_gap_eV": 3.49, "stable_charges": [2, 0], "further_charges_may_be_stable": true, "transition_levels": [{"charges": "+2/0", "above_valence_band_eV": 1.27, "below_conduction_band_eV": 2.23}]}, "structure": {"cell": {"a": 11.824, "b": 6.78, "c": 7.392, "beta": 121.09}, "sites": [["Al", "4a", 0, 0.0657, 0], ["Al", "4a", 0.1589, 0.4035, 0.4879], ["Se", "4a", 0.0292, 0.4139, 0.1035], ["Se", "4a", 0.2021, 0.0889, 0.6288], ["Se", "4a", 0.3628, 0.4112, 0.1152]], "relaxed_in": "r²SCAN", "starting_structure": "a measured one from the Crystallography Open Database"}, "ground_state": {"method": "r²SCAN", "program": "our DFT code", "energy_above_hull_meV_per_atom": 0, "magnetic_order": "none"}, "notes_on_the_results": {"notes": ["VASP then ran DD-RSH-CAM on three of the defect's structures and on the perfect cell, with the atoms held. Those are the states that were stable in r²SCAN or might become so, and the hybrid hasn't tested any other charge. The valence-band top is the perfect cell's highest level, moved by r²SCAN's step from its k-point to the true top, and the gap of 3.5 eV is DD-RSH-CAM's by our DFT code. DD-RSH-CAM's share of exact exchange falls from 100% at short range to 19% at long range, which is the inverse of the crystal's electronic permittivity, and is half way between at 0.4 Å.", "As the Fermi level rises through the gap, the defect's charge seems to go from +2 to 0. (+2/0) lies 1.27 eV above the valence-band top and 2.23 eV below the conduction-band bottom. It takes more than one electron at once (negative U), and there the charge +1 lies 0.93 eV higher. No negative state was found to be stable in the gap.", "Counting from the valence-band top, the study from r²SCAN's energies, in HSE06's gap of 2.9 eV, has (+2/0) at 0.83 eV. That puts (+2/0) 2.06 eV below HSE06's conduction-band bottom.", "At a charge of +2, one Al atom nearby moves 1.6 Å away from the site, and then has 4 Se at 2.33 to 2.66 Å, while 2 other Al atoms move 1.3 to 1.4 Å away from the site. At a charge of 0, one Al atom nearby moves 1.2 Å away from the site, and then has 4 Se at 2.29 to 2.48 Å, while 2 other Al atoms move 0.6 to 0.7 Å towards the site.", "No run was made at a negative charge, since the search stops where PBEsol shows no level of the defect's own for more electrons, so such a state isn't ruled out.", "The study in r²SCAN has these doubts, which the hybrid hasn't tested. A separate search, for the crystal's doping limits, found this defect lower, with a formation energy at the valence-band top of 3.94 eV at a charge of −1 and 6.11 eV at −2, though perhaps on another site. So a stable charge or a level may be missing or wrong here."]}, "run_times": {"this_property": ["Our DFT code, r²SCAN DFPT permittivity and Born charges with their ground state (10 atoms, 60 k-points, further k-points of its own for the field's response): 26 s on 16 vCPUs (AMD EPYC).", "Our DFT code, RPA@r²SCAN dielectric matrix at one q-point with its ground state (10 atoms, 4 k-points, 1,058 empty bands, 150 eV screening cutoff): 30 s on 16 vCPUs (AMD EPYC).", "Our DFT code, DD-RSH-CAM single point (10 atoms, 36 k-points): 71 s on 16 vCPUs (AMD EPYC).", "Our DFT code, DD-RSH-CAM's screened stand-in single point with band energies (10 atoms, 36 k-points, bands at 5 k-points): 2.0 min on 16 vCPUs (AMD EPYC).", "Our DFT code, r²SCAN single point (10 atoms, 36 k-points): 8 s on 4 vCPUs (AMD EPYC).", "Our DFT code, HSE06 single point with band energies (10 atoms, 36 k-points, bands at 5 k-points): 94 s on 16 vCPUs (AMD EPYC).", "Our DFT code, r²SCAN single point with band energies (10 atoms, 75 k-points, bands at 4 k-points): 13 s on 4 vCPUs (AMD EPYC).", "Our DFT code, r²SCAN DFPT Γ-point phonons, permittivity and Born charges with their ground state (10 atoms, 60 k-points, further k-points of its own for the field's response): 46 s on 16 vCPUs (AMD EPYC).", "pydefect, finite-size charge corrections, 10 runs: 2 to 4 s each on 4 vCPUs (AMD EPYC), summing to 28 s.", "Its runs, timed or not, include those on the perfect crystal, and the semilocal search for the defect's structures."]}}